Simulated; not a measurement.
{"series": "The ions of M(CO)4(OH2), in the gas", "what_changes": "the central atom, M", "about": "These values are gathered from the members' own records, and the series may have further members that aren't given here. A pair of members is compared in the methods that have both. The methods disagree on it if two put it in opposite orders, each by more than any stated margin, and it's otherwise too close to tell if one is within that margin. Signs are counted likewise. A percentage is null where the mean size is within the margin. Agreement between methods doesn't show that they're right.", "quantities": [{"quantity": "the vertical ionisation energy, in eV", "methods_and_checks": ["Single points in PySCF, in a triple-zeta basis with diffuse functions (quadruple zeta for CCSD(T)), on ωB97X-D3(BJ) structures, with a shared spin–orbit shift and, unless the value is vertical, zero-point energy. A member may never have been made. The check that follows covers only the members that are marked as within it. On 24 measured vertical ionisation energies of transition metals' compounds (d⁰ and d¹⁰ halides and oxides, metallocenes and two carbonyls), ωB97M-V is off by a mean of 0.22 eV (2.3%), which passes the limit of 5% that was set beforehand, as do its trends."], "members": [{"member": "Cr(CO)4(OH2)", "note": "The double hybrid lies 0.69 eV outside the other functionals' range for this value. Either side may be wrong, as where one determinant describes a species badly.", "ωB97M-V": 7.23, "PBE0-D3(BJ)": 7.48, "r²SCAN-D4": 7.7, "B2GP-PLYP-D3(BJ)": 8.38}, {"member": "Mo(CO)4(OH2)", "ωB97M-V": 7.52, "PBE0-D3(BJ)": 7.78, "r²SCAN-D4": 7.87, "B2GP-PLYP-D3(BJ)": 7.92}, {"member": "W(CO)4(OH2)", "ωB97M-V": 7.35, "PBE0-D3(BJ)": 7.61, "r²SCAN-D4": 7.68, "B2GP-PLYP-D3(BJ)": 7.71}, {"member": "Fe(CO)4(OH2)", "note": "The double hybrid lies 0.92 eV outside the other functionals' range for this value. Either side may be wrong, as where one determinant describes a species badly.", "ωB97M-V": 7.43, "PBE0-D3(BJ)": 7.63, "r²SCAN-D4": 7.9, "B2GP-PLYP-D3(BJ)": 8.82}, {"member": "Ru(CO)4(OH2)", "ωB97M-V": 7.81, "PBE0-D3(BJ)": 7.94, "r²SCAN-D4": 8.01, "B2GP-PLYP-D3(BJ)": 8.17}], "agreement": {"margin": 0.05, "all methods": {"on_each_member's_sign": {"agree": 5, "disagree": 0}, "on_each_pair's_order": {"agree": 4, "disagree": 5, "too_close_to_tell": 1}}, "PBE0-D3(BJ) against ωB97M-V": {"on_each_member's_sign": {"agree": 5, "disagree": 0}, "on_each_pair's_order": {"agree": 9, "disagree": 0, "too_close_to_tell": 1}, "mean_difference": 0.22, "mean_absolute_difference_as_percent_of_the_mean_size": 2.9, "mean_absolute_difference_in_changes_between_members_as_percent_of_their_mean_size": 24.1}, "r²SCAN-D4 against ωB97M-V": {"on_each_member's_sign": {"agree": 5, "disagree": 0}, "on_each_pair's_order": {"agree": 8, "disagree": 0, "too_close_to_tell": 2}, "mean_difference": 0.364, "mean_absolute_difference_as_percent_of_the_mean_size": 4.9, "mean_absolute_difference_in_changes_between_members_as_percent_of_their_mean_size": 51.1}, "B2GP-PLYP-D3(BJ) against ωB97M-V": {"on_each_member's_sign": {"agree": 5, "disagree": 0}, "on_each_pair's_order": {"agree": 5, "disagree": 5}, "mean_difference": 0.732, "mean_absolute_difference_as_percent_of_the_mean_size": 9.8, "mean_absolute_difference_in_changes_between_members_as_percent_of_their_mean_size": 214.3}}}, {"quantity": "the adiabatic ionisation energy, in eV", "methods_and_checks": ["Single points in PySCF, in a triple-zeta basis with diffuse functions (quadruple zeta for CCSD(T)), on ωB97X-D3(BJ) structures, with a shared spin–orbit shift and, unless the value is vertical, zero-point energy. A member may never have been made. Each ion has the lowest form that any start reached. Other isomers weren't searched for, and may lie lower. The check that follows covers only the members that are marked as within it. On 23 measured adiabatic ionisation energies of transition metals' compounds (small oxides, carbonyls, Cp compounds and three monofluorides), ωB97M-V is off by a mean of 0.22 eV (2.9%), which passes the limit of 5% that was set beforehand, as do its trends."], "members": [{"member": "Cr(CO)4(OH2)", "note": "The methods disagree on the spin of Cr(CO)4(OH2)⁺: the doublet is lower in r²SCAN-D4 and B2GP-PLYP-D3(BJ), by up to 0.29 eV. The relaxed Cr(CO)4(OH2)⁺ is taken as the quartet in every method. ωB97M-V lies 0.45 eV outside the other functionals' range for this value, so the main value is unsure. In smaller compounds of transition metals where it did so, CCSD(T) usually lay towards the others. Its own record has more doubts.", "ωB97M-V": 6.49, "PBE0-D3(BJ)": 6.94, "r²SCAN-D4": 7.58, "B2GP-PLYP-D3(BJ)": 8.43}, {"member": "Mo(CO)4(OH2)", "note": "ωB97M-V lies 0.38 eV outside the other functionals' range for this value, so the main value is unsure. In smaller compounds of transition metals where it did so, CCSD(T) usually lay towards the others.", "ωB97M-V": 7.11, "PBE0-D3(BJ)": 7.49, "r²SCAN-D4": 7.65, "B2GP-PLYP-D3(BJ)": 7.66}, {"member": "W(CO)4(OH2)", "note": "ωB97M-V lies 0.35 eV outside the other functionals' range for this value, so the main value is unsure. In smaller compounds of transition metals where it did so, CCSD(T) usually lay towards the others.", "ωB97M-V": 7.13, "PBE0-D3(BJ)": 7.48, "r²SCAN-D4": 7.61, "B2GP-PLYP-D3(BJ)": 7.59}, {"member": "Fe(CO)4(OH2)", "note": "The double hybrid lies 0.87 eV outside the other functionals' range for this value. Either side may be wrong, as where one determinant describes a species badly.", "ωB97M-V": 6.44, "PBE0-D3(BJ)": 6.74, "r²SCAN-D4": 7.2, "B2GP-PLYP-D3(BJ)": 8.07}, {"member": "Ru(CO)4(OH2)", "ωB97M-V": 6.73, "PBE0-D3(BJ)": 6.93, "r²SCAN-D4": 7.11, "B2GP-PLYP-D3(BJ)": 7.17}], "agreement": {"margin": 0.05, "all methods": {"on_each_member's_sign": {"agree": 5, "disagree": 0}, "on_each_pair's_order": {"agree": 2, "disagree": 6, "too_close_to_tell": 2}}, "PBE0-D3(BJ) against ωB97M-V": {"on_each_member's_sign": {"agree": 5, "disagree": 0}, "on_each_pair's_order": {"agree": 7, "disagree": 0, "too_close_to_tell": 3}, "mean_difference": 0.336, "mean_absolute_difference_as_percent_of_the_mean_size": 5.0, "mean_absolute_difference_in_changes_between_members_as_percent_of_their_mean_size": 29.0}, "r²SCAN-D4 against ωB97M-V": {"on_each_member's_sign": {"agree": 5, "disagree": 0}, "on_each_pair's_order": {"agree": 5, "disagree": 2, "too_close_to_tell": 3}, "mean_difference": 0.65, "mean_absolute_difference_as_percent_of_the_mean_size": 9.6, "mean_absolute_difference_in_changes_between_members_as_percent_of_their_mean_size": 85.0}, "B2GP-PLYP-D3(BJ) against ωB97M-V": {"on_each_member's_sign": {"agree": 5, "disagree": 0}, "on_each_pair's_order": {"agree": 2, "disagree": 6, "too_close_to_tell": 2}, "mean_difference": 1.0, "mean_absolute_difference_as_percent_of_the_mean_size": 14.8, "mean_absolute_difference_in_changes_between_members_as_percent_of_their_mean_size": 208.5}}}, {"quantity": "the adiabatic electron affinity, in eV", "methods_and_checks": ["Single points in PySCF, in a triple-zeta basis with diffuse functions (quadruple zeta for CCSD(T)), on ωB97X-D3(BJ) structures, with a shared spin–orbit shift and, unless the value is vertical, zero-point energy. A member may never have been made. Each ion has the lowest form that any start reached. Other isomers weren't searched for, and may lie lower. The check that follows covers only the members that are marked as within it. On 36 measured adiabatic electron affinities of transition metals' compounds (mostly oxides and carbonyls, with only two halides), ωB97M-V is off by a mean of 0.20 eV (9.8%), which passes the limit of 12% that was set beforehand, as do its trends."], "members": [{"member": "Cr(CO)4(OH2)", "ωB97M-V": 0.99, "PBE0-D3(BJ)": 1.29, "r²SCAN-D4": 1.48, "B2GP-PLYP-D3(BJ)": 1.26}, {"member": "Mo(CO)4(OH2)", "ωB97M-V": 1.02, "PBE0-D3(BJ)": 1.22, "r²SCAN-D4": 1.36, "B2GP-PLYP-D3(BJ)": 1.15}, {"member": "W(CO)4(OH2)", "ωB97M-V": 1.19, "PBE0-D3(BJ)": 1.37, "r²SCAN-D4": 1.51, "B2GP-PLYP-D3(BJ)": 1.24}, {"member": "Fe(CO)4(OH2)", "note": "Fe(CO)4(OH2)⁻ has 1 stretched or broken Fe–O bond (4.42 Å). Without the long bond, its pieces are C4FeO4 (Hirshfeld charge -0.94) and OH2 (Hirshfeld charge -0.06). So this value isn't comparable with an intact ion's. The double hybrid lies 1.06 eV outside the other functionals' range for this value. Either side may be wrong, as where one determinant describes a species badly. In the reference determinant of B2GP-PLYP-D3(BJ), Fe(CO)4(OH2)⁻ is a mixture of spins (⟨S²⟩ is 1.75, against 0.75 for a pure doublet), which makes B2GP-PLYP-D3(BJ) less sure.", "ωB97M-V": 1.88, "PBE0-D3(BJ)": 2.2, "r²SCAN-D4": 2.39, "B2GP-PLYP-D3(BJ)": 0.82}, {"member": "Ru(CO)4(OH2)", "note": "Ru(CO)4(OH2)⁻ has 1 stretched or broken Ru–O bond (3.48 Å). Without the long bond, its pieces are C4O4Ru (Hirshfeld charge -0.94) and OH2 (Hirshfeld charge -0.06). So this value isn't comparable with an intact ion's.", "ωB97M-V": 1.69, "PBE0-D3(BJ)": 1.94, "r²SCAN-D4": 2.04, "B2GP-PLYP-D3(BJ)": 2.0}], "agreement": {"margin": 0.05, "all methods": {"on_each_member's_sign": {"agree": 5, "disagree": 0}, "on_each_pair's_order": {"agree": 4, "disagree": 4, "too_close_to_tell": 2}}, "PBE0-D3(BJ) against ωB97M-V": {"on_each_member's_sign": {"agree": 5, "disagree": 0}, "on_each_pair's_order": {"agree": 9, "disagree": 0, "too_close_to_tell": 1}, "mean_difference": 0.25, "mean_absolute_difference_as_percent_of_the_mean_size": 18.5, "mean_absolute_difference_in_changes_between_members_as_percent_of_their_mean_size": 15.5}, "r²SCAN-D4 against ωB97M-V": {"on_each_member's_sign": {"agree": 5, "disagree": 0}, "on_each_pair's_order": {"agree": 8, "disagree": 0, "too_close_to_tell": 2}, "mean_difference": 0.402, "mean_absolute_difference_as_percent_of_the_mean_size": 29.7, "mean_absolute_difference_in_changes_between_members_as_percent_of_their_mean_size": 21.6}, "B2GP-PLYP-D3(BJ) against ωB97M-V": {"on_each_member's_sign": {"agree": 5, "disagree": 0}, "on_each_pair's_order": {"agree": 4, "disagree": 4, "too_close_to_tell": 2}, "mean_difference": -0.06, "mean_absolute_difference_as_percent_of_the_mean_size": 26.9, "mean_absolute_difference_in_changes_between_members_as_percent_of_their_mean_size": 120.8}}}, {"quantity": "the peak of the total cross section for ionisation by electrons, in Å²", "methods_and_checks": ["The binary-encounter-Bethe (BEB) model, on PySCF's Hartree–Fock orbitals with its threshold moved to DFT's ionisation energy, or on G₀W₀'s levels from ωB97X-D3(BJ). Both have core potentials beyond Ne. On 1 measured peak cross section of a transition metal's compound, BEB on Hartree–Fock's levels is off by 0.30 Å² (2.0%), but that is too few to judge."], "members": [{"member": "Cr(CO)4(OH2)", "BEB on Hartree–Fock's levels": 16.9, "BEB on G₀W₀'s levels": 19.9}, {"member": "Mo(CO)4(OH2)", "BEB on Hartree–Fock's levels": 18.5, "BEB on G₀W₀'s levels": 21.8}, {"member": "W(CO)4(OH2)", "BEB on Hartree–Fock's levels": 18.9, "BEB on G₀W₀'s levels": 22.1}, {"member": "Fe(CO)4(OH2)", "BEB on Hartree–Fock's levels": 15.5, "BEB on G₀W₀'s levels": 19.0}, {"member": "Ru(CO)4(OH2)", "BEB on Hartree–Fock's levels": 17.6, "BEB on G₀W₀'s levels": 21.0}], "agreement": {"BEB on G₀W₀'s levels against BEB on Hartree–Fock's levels": {"on_each_member's_sign": {"agree": 5, "disagree": 0}, "on_each_pair's_order": {"agree": 10, "disagree": 0}, "mean_difference": 3.28, "mean_absolute_difference_as_percent_of_the_mean_size": 18.8, "mean_absolute_difference_in_changes_between_members_as_percent_of_their_mean_size": 14.3}}}, {"quantity": "the mean static electronic polarisability, in Å³", "methods_and_checks": ["ωB97M-V without its VV10 term, in PySCF, with all electrons in x2c-TZVPPall and diffuse functions. The polarisability is the electronic part alone, from the dipole in small static fields. The check that follows covers only the members that are marked as within it. On 16 measured polarisabilities (of hydrides, halides, three metallocenes and OsO4), ωB97M-V is off by a mean of 0.31 Å³ (3.6%), which passes the limit of 6% that was set beforehand, as do its trends."], "members": [{"member": "Cr(CO)4(OH2)", "ωB97M-V": 15.4}, {"member": "Mo(CO)4(OH2)", "ωB97M-V": 17.2}, {"member": "W(CO)4(OH2)", "ωB97M-V": 18.0}, {"member": "Fe(CO)4(OH2)", "ωB97M-V": 14.7}, {"member": "Ru(CO)4(OH2)", "ωB97M-V": 15.9}]}]}